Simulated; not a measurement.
{"material": "amorphous Si₇₅Ca₂₅ oxynitride with 18% N", "nominal_atomic_percent": {"Ca": 9.6, "N": 11.09, "O": 50.53, "Si": 28.79}, "how_its_cells_were_made": "The learned potential PET-MAD-S 1.6 cooled 6 melts of about 102 atoms (starting temperature 3900 to 4500 K) at 85 to 99 K/ps, with its pressure corrected to DFT's, to 45% of their starting temperature, and then to 300 K in a few ps. VASP, in r²SCAN+rVV10 without spin, then relaxed each glass's atoms and volume at 0 K. Springs kept the hot anions from pairing. So fast a quench leaves more disorder than a real glass has, and the composition may really crystallise or unmix.", "cells": 6, "density": {"method": "The volume that VASP's r²SCAN+rVV10 gave after the learned potential's quench.", "known_error": "It was 4% from the measured density (root mean square) in 45 oxide glasses and dense films.", "g_per_cm3": 2.69}, "thermal_conductivity": {"method": "Calculated by the harmonic theory of Allen and Feldman, in r²SCAN+rVV10 without spin, by our plane-wave PAW DFT code. That relaxed each cell's atoms again at its volume, to 0.003 eV/Å, and found its force constants by perturbation theory, at 500 eV and Γ. They were interpolated to 4×4×4 wavevectors, with the long-ranged forces of the Born charges. A mode's diffusivity sums its couplings to the others by the heat flux, and we gave that sum's delta function a Gaussian's standard deviation of 1.4 to 1.5 meV, which is four spacings of the lower half of the modes. The modes have Bose–Einstein statistics, and the structure is frozen at every temperature. Anharmonicity, the long free paths of sound waves, any electrons' heat and a film's interfaces are left out.", "known_error": "It usually reads low, and it failed its check on films. For about 55 bulk oxide glasses at room temperature, it gave a median 0.8 of the measured value, and 0.65 to 1.1 for eight in ten. About a quarter of those were measured as diffusivities, which we multiplied by our own heat capacities. For 19 oxide and nitride films the median was 0.8 too, but that range was 0.5 to 1.6, and it predicted the changes between one laboratory's films no better than assuming none. In–Zn and In–Ga–Zn oxides read 0.45 to 0.75, and no oxide of Hf or Zr could be checked. Other temperatures are nearly unchecked, and the cold values can be much lower still, as Si₃N₄'s was at 100 K.", "numerical_tests": "In tests on three to fourteen oxide cells each, other k-points, a higher cutoff or HSE06 moved the value at 300 K by under 2%. Twice the atoms moved Al₂O₃'s by 2%, and SiO₂'s by −1 ± 8%. VASP's force constants, with our own sum, agreed within 3% in two cells.", "cautions": ["Some of these results are doubtful; see the notes after them."], "at_300_k_w_per_m_k": 0.879, "its_standard_error_over_the_cells": 0.02, "by_cell_at_300_k_w_per_m_k": {"1": 0.869, "2": 0.948, "3": 0.914, "4": 0.817, "5": 0.86, "6": 0.868}, "thermal_diffusivity_at_300_k_mm2_per_s": 0.453, "by_temperature_w_per_m_k": {"100 K": 0.436, "150 K": 0.609, "200 K": 0.729, "250 K": 0.815, "300 K": 0.879, "400 K": 0.967, "500 K": 1.02, "600 K": 1.06}, "notes_on_the_results": {"cautions": ["In cells 5 and 6, some interpolated modes away from Γ are imaginary, and are left out."]}}, "minimum_thermal_conductivity": {"method": "Cahill and Pohl's formula, for comparison, with the speeds of sound from Voigt's averages of VASP's r²SCAN+rVV10 elastic constants. For those a learned potential proposed how the ions follow a strain.", "known_error": "For about 75 oxides and nitrides, the value at 300 K was a median 1.0 times the measured one, and 0.7 to 1.6 for eight in ten. Such cells' Young's moduli average about a fifth under the measured ones, so the speeds are probably a tenth low.", "longitudinal_and_transverse_speeds_km_per_s": [6.2, 3.47], "at_300_k_w_per_m_k": 1.1, "at_high_temperature_w_per_m_k": 1.3}, "thermodynamics": {"method": "Our harmonic sums over the same r²SCAN+rVV10 modes of our DFT code, at constant volume.", "known_error": "They weren't checked against measurements. They leave out anharmonicity, expansion, the glass transition and the configurational entropy.", "heat_capacity_j_per_g_k": {"100 K": 0.26, "150 K": 0.41, "200 K": 0.534, "250 K": 0.637, "300 K": 0.721, "400 K": 0.847, "500 K": 0.93, "600 K": 0.986}, "vibrational_entropy_at_300_k_j_per_k_and_mole_of_atoms": 14.8, "zero_point_energy_mev_per_atom": 96.6}, "vibrations": {"method": "Our sums over the same harmonic r²SCAN+rVV10 modes and Allen–Feldman diffusivities of our DFT code, with the cells pooled. A participation ratio is 1 where all atoms share a mode's energy equally.", "known_error": "They weren't checked against measurements. In four cells of various glasses, VASP's wavenumbers agreed within about 5 cm⁻¹ (root mean square). So small a cell describes the lowest band poorly, and overstates a localised mode's participation ratio.", "columns": ["per cent of the modes", "their mean diffusivity in mm²/s", "per cent of the conductivity at 300 K", "their mean participation ratio at Γ", "per cent of the infrared intensity at Γ, by the Born charges of every cell"], "by_wavenumber_per_cm": {"0 to 100": [5.3, 0.898, 16.7, 0.32, 0.6], "100 to 200": [13.5, 0.627, 28.6, 0.36, 2.2], "200 to 300": [13.8, 0.483, 21.1, 0.43, 3.5], "300 to 400": [12.8, 0.389, 14.0, 0.46, 5.2], "400 to 500": [11.8, 0.336, 9.8, 0.44, 9.3], "500 to 600": [6.6, 0.229, 3.2, 0.36, 4.0], "600 to 700": [5.3, 0.218, 1.9, 0.3, 4.0], "700 to 800": [6.2, 0.198, 1.7, 0.26, 7.6], "800 to 900": [5.4, 0.134, 0.7, 0.17, 13.2], "900 to 1000": [6.9, 0.162, 0.9, 0.16, 22.5], "1000 to 1100": [7.1, 0.216, 0.9, 0.18, 17.5], "1100 to 1200": [4.5, 0.239, 0.5, 0.11, 9.1], "1200 to 1300": [0.6, 0.1, 0.0, 0.03, 1.1], "1300 to 1400": [0.1, 0.05, 0.0, 0.02, 0.2]}}, "dielectric_response": {"method": "Perturbation theory in r²SCAN+rVV10 by our DFT code, on a shifted 2×2×2 mesh, with the ions' part from the harmonic modes at Γ. One soft mode can dominate that part in a cell, so these are medians over every cell.", "known_error": "These weren't themselves checked against measurements. In 356 oxide cells both constants were a median 2% above those of a method in VASP, whose static constant erred by about 25% against measured oxides. That one was 1.6 to 1.8 times too high for five of nine films with much La or Zr, and only 0.4 to 0.6 of the four highest measured constants, those of Nb₂O₅, SrTa₂O₆, LaLuO₃ and a bismuth borate.", "electronic_dielectric_constant": 2.71, "static_dielectric_constant": 7.85, "mean_born_charges_e": {"Ca": 2.39, "N": -2.07, "O": -1.78, "Si": 3.13}}, "run_times": ["r²SCAN+rVV10 relaxation, perturbation theory with a field and Allen–Feldman sums in our DFT code, 6 runs (97 to 104 atoms): 367 to 500 s each on 16 vCPUs (AMD EPYC)."]}